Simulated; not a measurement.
{"material": "amorphous SiO₂/largely crystalline HfO₂ with an oxide layer of 75% Be and 25% Ta", "family": "dipole layers between amorphous silica and largely crystalline hafnia", "design": {"dopant": "Be", "codopant": "Ta", "share": 25}, "added_cations_1e14_per_cm2": {"Be": 5.44, "Ta": 1.81}, "method": "Learned potentials made this structure. NEP89 quenched the two films, and PET-MAD relaxed them, and then, with every mass set to 25 u, melted the middle of the stack at 5000 K, held it at 3200 K for 4.5 ps, cooled it to 1400 K in 9 ps and then to 100 K, and relaxed it. r²SCAN at 500 eV (PAW, Γ point, dipole correction) then relaxed it for up to 12 steps, towards 0.12 eV/Å. Atoms tagged 0 stayed where the potentials put them, and those tagged 2 moved as one body. The undoped stacks' and crystalline oxides' values were calculated beforehand in the DFT code, with the same PAW files. A threshold shift is the vacuum step of a blank, which is the same stack with a layer of HfO₂, less this stack's.", "check_against_measurements": "This method missed its check: for six elements, differences between mean shifts were 0.32 V off, where 0.25 was allowed and predicting no change gives 0.44. That supports a large change's direction, and not its size. The other quantities are unchecked. No measured shift was compared for Be.", "limits": "There is no silicon channel, gate metal or fixed charge, and the layer was put at the interface by hand. The potentials have no explicit long-range electrostatics. PET-MAD's energies favour large dipoles more than r²SCAN's do, so it probably exaggerates differences between layers. The slab's free faces can set its gap. The melt's height is fixed by an assumed volume for each oxide, which the added thickness mostly repeats.", "note": "This is one small glass. Its step scatters from glass to glass by 0.6 to 1.2 V, depending on the layer, so only the mean of many is a prediction. A state's shares are as the DFT code divides it among the atoms, and another division would give other shares.", "zero_of_the_shifts": "The blank only adds HfO₂ to HfO₂, which should shift nothing, yet its vacuum step lies 0.26 ± 0.05 V from that of the stack with no layer, for an unknown cause. So the zero of these shifts is unsure by about that much, and those from the blank were mostly more negative than the measured ones.", "threshold_shift_of_all_cells_V": {"mean": 0.172, "standard_error": 0.075, "cells": 128, "mean_from_the_stack_with_no_layer": 0.437}, "r2SCAN": {"vacuum_step_hafnia_less_silica_eV": -1.23, "slab_gap_eV": 4.161, "highest_filled_state_shares": {"Si": 0.04, "O": 0.93, "Hf": 0.0, "Be": 0.02, "Ta": 0.01}, "lowest_empty_state_shares": {"Si": 0.01, "O": 0.36, "Hf": 0.12, "Be": 0.0, "Ta": 0.51}, "threshold_shift_V": -0.143, "largest_force_left_eV_per_angstrom": 0.117, "dopants": {"Be": {"effective_coordination_number": 3.15, "oxygen_bond_angstrom": 1.586, "share_of_its_oxygens_on_Si": 0.5, "share_of_its_oxygens_on_Hf": 0.5}, "Ta": {"effective_coordination_number": 4.82, "oxygen_bond_angstrom": 1.911, "share_of_its_oxygens_on_Si": 0.3, "share_of_its_oxygens_on_Hf": 0.5}}, "Si_O_Si_bridges": 40, "oxygens_on_one_Si": 16, "O_O_bonds": 0}, "structure_from_the_learned_potentials": {"cell_angstrom": [10.5, 10.5, 28.0], "elements": "Si Si Si O Si O Si O O O O Si Si Si Si O O Si O Si Si O O Si O Si O O Si O O Si O Si O Si Si O Si Si Si O O O O O O O O Si O O O O Si O O O O O O O O O O O O O O O O O O Hf Hf O O O O O O O O O Hf O O O O O O O O Hf O O O Hf O Hf O O Hf O Hf Hf Hf O O O Hf O O Hf Hf O O Hf O O Hf Hf O O O Hf Hf O O Hf Hf O Hf O O O O Hf Hf O O Hf O O Be O O O O O O Be Be Be O O Ta Ta Be O O Be O", "tags": "1011110001110111010111011010011010000100011100000101010010010000010101112111121121112221222121112212112211222222221122221121211112112121121212211111111111111111111", "positions_angstrom": [[4.635, 7.543, 13.101], [4.583, 10.281, 6.119], [4.506, 6.124, 10.435], [9.048, 0.916, 9.719], [9.86, 9.176, 12.005], [8.418, 3.957, 10.083], [7.96, 3.932, 8.505], [3.571, 0.845, 5.361], [2.392, 4.998, 7.623], [2.629, 0.565, 12.996], [5.77, 6.794, 9.678], [8.732, 5.105, 14.215], [2.43, 1.911, 5.878], [2.604, 3.545, 14.351], [4.26, 3.086, 10.426], [3.396, 0.538, 9.978], [4.439, 0.126, 7.722], [1.265, 3.353, 11.434], [9.932, 1.533, 7.377], [9.259, 4.99, 11.035], [9.182, 1.51, 11.213], [4.147, 7.039, 11.69], [4.771, 2.489, 8.9], [1.447, 10.355, 13.869], [4.849, 4.571, 10.712], [3.667, 1.329, 8.524], [3.168, 6.28, 9.627], [2.744, 3.464, 5.45], [8.448, 7.494, 6.676], [8.599, 8.359, 12.718], [0.479, 0.954, 14.588], [3.612, 7.319, 6.406], [3.989, 6.591, 14.258], [7.721, 10.218, 5.937], [0.664, 5.128, 5.757], [2.115, 6.365, 8.455], [6.062, 6.389, 8.145], [0.174, 2.16, 11.34], [2.249, 4.91, 5.998], [8.604, 1.15, 8.231], [9.87, 1.815, 5.774], [2.592, 3.217, 10.481], [10.125, 8.662, 10.481], [8.948, 6.416, 10.317], [9.361, 3.34, 5.436], [0.924, 1.578, 5.309], [7.606, 2.42, 8.046], [9.434, 7.773, 7.954], [8.337, 8.736, 5.635], [9.904, 7.41, 9.461], [4.711, 6.505, 7.284], [7.59, 0.877, 14.178], [7.852, 10.403, 7.55], [0.754, 9.276, 12.819], [9.651, 4.77, 6.18], [9.295, 4.494, 7.752], [0.733, 6.571, 9.19], [6.132, 10.405, 5.592], [3.072, 6.178, 5.35], [8.81, 5.041, 12.59], [4.128, 8.732, 5.82], [7.008, 7.414, 7.37], [8.808, 6.131, 5.845], [6.715, 4.896, 8.134], [2.352, 7.602, 7.416], [4.048, 8.981, 13.507], [8.712, 0.802, 5.194], [0.361, 4.653, 11.057], [2.51, 1.845, 7.505], [9.225, 0.134, 12.078], [8.088, 6.556, 14.642], [7.83, 2.063, 11.836], [8.605, 1.695, 22.733], [3.022, 6.978, 18.641], [8.768, 10.421, 18.488], [5.91, 5.561, 15.493], [4.455, 5.154, 19.15], [8.575, 3.446, 20.778], [6.83, 10.5, 18.262], [0.043, 10.455, 17.242], [0.921, 8.681, 22.806], [4.63, 8.72, 19.179], [0.162, 3.577, 17.103], [2.153, 1.607, 17.973], [4.73, 5.183, 21.262], [8.609, 8.687, 22.742], [8.572, 10.434, 20.786], [5.908, 8.236, 15.611], [5.85, 3.436, 20.966], [3.36, 1.688, 22.744], [8.578, 6.945, 20.777], [4.382, 1.691, 19.164], [0.605, 6.939, 20.977], [3.249, 3.295, 18.649], [2.584, 2.325, 15.44], [4.296, 3.745, 17.04], [3.361, 8.678, 22.733], [7.319, 6.936, 22.359], [8.248, 8.67, 17.36], [9.985, 5.191, 21.264], [10.141, 5.13, 14.993], [7.279, 3.999, 17.757], [7.314, 3.441, 22.358], [3.326, 6.917, 20.784], [8.77, 7.068, 18.635], [3.37, 10.395, 18.609], [9.985, 8.686, 21.275], [3.32, 10.44, 20.788], [3.321, 3.427, 20.779], [3.359, 5.174, 22.739], [9.986, 1.689, 21.271], [0.919, 1.689, 22.801], [0.916, 5.189, 22.796], [7.317, 10.438, 22.367], [6.125, 8.749, 17.562], [7.916, 3.787, 14.698], [0.598, 3.439, 20.98], [2.07, 10.434, 22.376], [6.17, 8.684, 22.79], [0.599, 10.436, 20.992], [8.995, 3.417, 18.49], [5.73, 5.232, 17.482], [6.164, 5.187, 22.788], [9.788, 8.715, 19.228], [8.606, 5.195, 22.729], [3.704, 8.313, 15.599], [4.192, 0.263, 11.826], [1.982, 9.488, 15.214], [4.266, 9.804, 16.894], [2.069, 6.93, 22.369], [0.449, 8.612, 16.548], [1.826, 3.468, 12.962], [4.729, 1.688, 21.268], [10.168, 6.764, 17.171], [6.167, 1.694, 22.791], [6.804, 6.822, 18.268], [4.369, 7.015, 17.207], [4.737, 8.682, 21.266], [0.718, 1.66, 16.451], [5.845, 10.438, 20.982], [9.692, 1.677, 19.198], [2.069, 3.435, 22.367], [5.851, 6.933, 20.968], [4.222, 3.795, 14.34], [6.999, 8.758, 12.604], [2.117, 4.823, 15.218], [9.609, 5.205, 19.14], [5.655, 2.006, 15.811], [2.087, 8.773, 18.419], [6.279, 10.106, 12.17], [1.996, 5.188, 18.184], [6.55, 6.951, 14.879], [4.337, 2.801, 15.753], [8.885, 7.826, 14.184], [4.745, 2.118, 11.638], [6.246, 7.499, 13.176], [7.436, 2.127, 15.462], [0.878, 5.386, 16.5], [4.66, 5.239, 14.69], [9.91, 8.484, 14.998], [1.978, 7.158, 16.348], [7.333, 0.807, 12.623], [8.733, 1.77, 16.843]]}, "structure_after_r2SCAN": {"cell_angstrom": [10.5, 10.5, 28.0], "elements": "Si Si Si O Si O Si O O O O Si Si Si Si O O Si O Si Si O O Si O Si O O Si O O Si O Si O Si Si O Si Si Si O O O O O O O O Si O O O O Si O O O O O O O O O O O O O O O O O O Hf Hf O O O O O O O O O Hf O O O O O O O O Hf O O O Hf O Hf O O Hf O Hf Hf Hf O O O Hf O O Hf Hf O O Hf O O Hf Hf O O O Hf Hf O O Hf Hf O Hf O O O O Hf Hf O O Hf O O Be O O O O O O Be Be Be O O Ta Ta Be O O Be O", "tags": "1011110001110111010111011010011010000100011100000101010010010000010101112111121121112221222121112212112211222222221122221121211112112121121212211111111111111111111", "positions_angstrom": [[4.637, 7.607, 13.024], [4.583, 10.281, 6.119], [4.513, 6.133, 10.42], [9.038, 0.909, 9.718], [9.874, 9.212, 11.976], [8.407, 3.962, 10.075], [7.96, 3.932, 8.505], [3.571, 0.845, 5.361], [2.392, 4.998, 7.623], [2.631, 0.634, 12.934], [5.779, 6.807, 9.672], [8.71, 5.157, 14.152], [2.43, 1.911, 5.878], [2.591, 3.612, 14.276], [4.259, 3.105, 10.414], [3.397, 0.543, 9.971], [4.439, 0.126, 7.722], [1.256, 3.383, 11.381], [9.932, 1.533, 7.377], [9.246, 5.015, 10.995], [9.187, 1.534, 11.197], [4.133, 7.099, 11.626], [4.771, 2.489, 8.9], [1.447, 10.433, 13.802], [4.858, 4.586, 10.715], [3.667, 1.329, 8.524], [3.179, 6.251, 9.608], [2.744, 3.464, 5.45], [8.448, 7.494, 6.676], [8.615, 8.386, 12.68], [0.462, 1.032, 14.495], [3.612, 7.319, 6.406], [3.979, 6.669, 14.179], [7.721, 10.218, 5.937], [0.664, 5.128, 5.757], [2.115, 6.365, 8.455], [6.062, 6.389, 8.145], [0.18, 2.178, 11.289], [2.249, 4.91, 5.998], [8.604, 1.15, 8.231], [9.87, 1.815, 5.774], [2.594, 3.24, 10.45], [10.121, 8.693, 10.455], [8.939, 6.435, 10.274], [9.361, 3.34, 5.436], [0.924, 1.578, 5.309], [7.606, 2.42, 8.046], [9.434, 7.773, 7.954], [8.337, 8.736, 5.635], [9.911, 7.43, 9.451], [4.711, 6.505, 7.284], [7.605, 0.906, 14.154], [7.852, 10.403, 7.55], [0.78, 9.33, 12.763], [9.651, 4.77, 6.18], [9.295, 4.494, 7.752], [0.75, 6.603, 9.207], [6.132, 10.405, 5.592], [3.072, 6.178, 5.35], [8.782, 5.094, 12.537], [4.128, 8.732, 5.82], [7.008, 7.414, 7.37], [8.808, 6.131, 5.845], [6.715, 4.896, 8.134], [2.352, 7.602, 7.416], [4.061, 9.054, 13.418], [8.712, 0.802, 5.194], [0.344, 4.676, 11.006], [2.51, 1.845, 7.505], [9.233, 0.166, 12.076], [8.077, 6.612, 14.593], [7.842, 2.094, 11.825], [8.55, 1.777, 22.616], [3.005, 7.06, 18.526], [8.728, 10.498, 18.382], [5.889, 5.626, 15.395], [4.419, 5.239, 19.036], [8.519, 3.527, 20.662], [6.791, 10.571, 18.149], [-0.001, 10.534, 17.131], [0.865, 8.763, 22.69], [4.583, 8.786, 19.065], [0.131, 3.662, 17.009], [2.116, 1.676, 17.87], [4.674, 5.265, 21.146], [8.553, 8.769, 22.626], [8.517, 10.516, 20.67], [5.905, 8.307, 15.501], [5.794, 3.518, 20.85], [3.304, 1.769, 22.628], [8.522, 7.027, 20.66], [4.347, 1.775, 19.045], [0.549, 7.021, 20.86], [3.204, 3.375, 18.536], [2.576, 2.392, 15.36], [4.263, 3.824, 16.934], [3.305, 8.76, 22.616], [7.263, 7.018, 22.242], [8.218, 8.735, 17.255], [9.929, 5.273, 21.147], [10.134, 5.196, 14.896], [7.228, 4.046, 17.64], [7.258, 3.522, 22.242], [3.27, 6.998, 20.668], [8.738, 7.138, 18.526], [3.35, 10.484, 18.49], [9.93, 8.768, 21.159], [3.264, 10.522, 20.671], [3.265, 3.509, 20.662], [3.303, 5.256, 22.622], [9.93, 1.77, 21.154], [0.863, 1.771, 22.684], [0.86, 5.271, 22.68], [7.261, 10.52, 22.25], [6.106, 8.808, 17.449], [7.894, 3.841, 14.635], [0.542, 3.52, 20.864], [2.014, 10.516, 22.259], [6.114, 8.766, 22.674], [0.543, 10.518, 20.876], [8.948, 3.491, 18.394], [5.7, 5.302, 17.376], [6.108, 5.269, 22.671], [9.76, 8.79, 19.106], [8.55, 5.277, 22.613], [3.685, 8.398, 15.505], [4.212, 0.291, 11.807], [1.98, 9.584, 15.15], [4.261, 9.877, 16.788], [2.013, 7.012, 22.253], [0.449, 8.682, 16.498], [1.794, 3.529, 12.905], [4.673, 1.77, 21.152], [10.165, 6.832, 17.095], [6.111, 1.775, 22.675], [6.781, 6.877, 18.156], [4.36, 7.097, 17.1], [4.681, 8.764, 21.149], [0.674, 1.737, 16.361], [5.789, 10.519, 20.865], [9.66, 1.754, 19.086], [2.014, 3.516, 22.251], [5.795, 7.015, 20.851], [4.207, 3.866, 14.243], [7.025, 8.782, 12.54], [2.123, 4.907, 15.13], [9.558, 5.275, 19.034], [5.607, 2.046, 15.715], [2.064, 8.861, 18.29], [6.322, 10.134, 12.134], [1.974, 5.253, 18.092], [6.535, 7.011, 14.791], [4.314, 2.87, 15.662], [8.901, 7.864, 14.143], [4.756, 2.143, 11.627], [6.246, 7.532, 13.093], [7.391, 2.188, 15.394], [0.865, 5.452, 16.4], [4.638, 5.309, 14.598], [9.942, 8.524, 14.927], [1.974, 7.222, 16.266], [7.356, 0.823, 12.598], [8.703, 1.841, 16.761]]}, "run_times": ["melt and quench of 2 cells with the learned potential PET-MAD, 64 runs (163 atoms): 3,108 to 7,064 s each on 4 vCPUs (AMD EPYC).", "r²SCAN relaxation, 128 runs (163 atoms): 104 to 1,560 s each on 16 vCPUs (AMD EPYC, Intel Xeon).", "HSE06 single point, 4 runs (163 atoms): 369 to 661 s each on 16 vCPUs (AMD EPYC, Intel Xeon)."]}